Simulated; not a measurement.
{"material": "amorphous Zr₇₈Si₂₂", "nominal_atomic_percent": {"Si": 22.0, "Zr": 78.0}, "how_its_cells_were_made": "The learned potential PET-MAD-S 1.6 cooled 6 melts of about 100 atoms (starting temperature 2200 to 2700 K) at 24 to 30 K/ps, with its pressure corrected to DFT's, to 45% of their starting temperature, and then to 300 K in a few ps. VASP, in r²SCAN at one k-point, without spin, then relaxed each glass's atoms and volume at 0 K. So fast a quench leaves more disorder than a real glass has, and the composition may really crystallise or unmix.", "cell": "Number 5 of 6. One cell's values scatter about the glass's.", "atoms_in_the_cell": {"Si": 22, "Zr": 78}, "structure": {"method": "A learned potential's quench, relaxed in r²SCAN by VASP.", "cubic_cell_side_angstrom": 12.828, "positions_angstrom": {"Si": [[1.78, 5.56, 6.79], [11.15, 9.64, 12.53], [9.22, 0.32, 2.99], [9.24, 6.9, 2.4], [11.65, 12.16, 5.94], [5.57, 9.5, 5.96], [1.18, 2.27, 2.45], [0.97, 2.92, 11.42], [2.1, 11.1, 9.94], [5.03, 1.08, 11.52], [7.6, 1.82, 7.56], [4.43, 0.65, 5.96], [4.14, 4.89, 0.25], [7.68, 10.97, 9.46], [6.9, 6.77, 8.85], [12.55, 11.13, 3.36], [0.48, 7.06, 1.56], [2.23, 9.13, 8.67], [10.91, 3.0, 5.4], [10.63, 9.42, 7.21], [4.78, 5.9, 2.42], [8.79, 2.96, 11.25]], "Zr": [[6.33, 11.34, 12.17], [8.83, 2.94, 3.44], [5.02, 8.72, 8.53], [12.45, 1.51, 7.2], [5.86, 3.12, 5.81], [10.35, 1.82, 0.7], [4.9, 11.72, 9.77], [2.77, 2.67, 7.01], [7.98, 9.16, 7.4], [9.39, 11.7, 11.54], [7.26, 11.26, 2.33], [10.0, 3.22, 8.54], [8.71, 9.06, 0.66], [10.95, 6.88, 0.05], [0.62, 3.9, 8.91], [4.97, 0.39, 1.51], [10.81, 11.69, 1.42], [6.21, 3.46, 11.99], [5.93, 8.77, 0.98], [12.41, 11.57, 11.0], [11.31, 1.35, 10.33], [0.69, 6.7, 4.45], [2.98, 2.44, 0.42], [10.29, 9.07, 9.97], [1.56, 12.59, 5.36], [1.81, 9.25, 3.32], [0.58, 8.7, 10.9], [12.82, 7.75, 7.81], [3.79, 10.35, 1.42], [9.79, 10.78, 4.62], [7.04, 3.99, 9.04], [2.42, 6.59, 9.42], [5.14, 6.28, 10.87], [7.21, 5.66, 3.71], [0.08, 0.96, 0.25], [6.62, 0.88, 3.95], [9.27, 0.9, 5.75], [11.26, 4.04, 11.35], [4.99, 1.51, 8.6], [9.06, 4.43, 0.91], [4.43, 11.32, 4.25], [3.17, 7.49, 0.81], [5.67, 3.39, 2.29], [6.39, 6.82, 6.18], [3.48, 2.09, 3.86], [2.8, 12.32, 12.19], [11.28, 8.75, 2.62], [9.57, 6.54, 8.22], [9.99, 7.54, 5.27], [9.92, 11.99, 8.25], [0.81, 3.58, 4.9], [3.78, 5.15, 4.88], [8.6, 4.29, 6.23], [7.56, 8.77, 3.92], [12.73, 9.5, 5.48], [1.82, 0.93, 9.56], [11.71, 5.25, 6.59], [12.45, 4.03, 1.19], [2.92, 8.13, 6.3], [7.61, 0.82, 10.07], [3.48, 3.56, 10.37], [6.84, 6.21, 0.65], [2.25, 4.88, 2.35], [3.37, 11.35, 7.35], [8.59, 5.84, 11.01], [4.47, 5.31, 7.9], [6.61, 12.03, 6.96], [0.81, 10.03, 0.73], [11.03, 5.14, 3.53], [4.62, 8.16, 3.73], [11.86, 6.33, 10.04], [7.71, 1.05, 0.61], [1.87, 12.48, 2.29], [0.15, 10.99, 8.07], [3.76, 9.2, 11.21], [7.16, 8.66, 10.82], [1.46, 5.55, 12.09], [11.84, 1.05, 3.63]]}}, "density": {"method": "The volume that VASP's r²SCAN gave after the learned potential's quench.", "known_error": "Against 31 measured amorphous metals it was 3% high on average, and its root-mean-square error in a change was 9%.", "g_per_cm3": 6.08}, "resistivity": {"method": "Calculated by the Kubo–Greenwood formula, in r²SCAN without spin, by our plane-wave PAW DFT code, at 500 eV on a shifted 3×3×3 mesh. The formula's delta function is broadened to a half-width of 0.1 eV at 1/e of its height. The conductivity is averaged over the axes. The structure is VASP's relaxed one, with no thermal motion, so the temperature enters only by the Fermi function. Spin–orbit coupling, localisation beyond the cell, and a real sample's impurities, voids and surfaces are left out.", "known_error": "It narrowly missed our bar on 93 measured amorphous metals with under 40% of Mn, Fe and Co. It was about 10% low on average, and the root-mean-square error of the logarithm was 26% (32% among films), against 53% for one constant. By a split made afterwards, the 71 that are based on transition metals give 21% against 28%, with 83% of clearly different pairs in the right order, where our bar is 85%. All ten that measure over 300 µΩ cm came out at 0.4 to 0.7 of that. Only one of the 93 held nitrogen, and none was a boride or phosphide of an early transition metal.", "cautions": ["Some of these results are doubtful; see the notes after them."], "at_300_k_microohm_cm": 179.0, "at_other_broadenings_microohm_cm": {"0.05 eV": 195.0, "0.2 eV": 172.0, "0.4 eV": 166.0}, "notes_on_the_results": {"cautions": ["In this cell, the program found no broadening at which the conductivity is level at 300 K.", "Among the checked alloys that were calculated at 100 to 200 µΩ cm, one constant did as well as this method (22%), so a small difference from another such alloy may not be real."]}}, "density_of_states": {"method": "Our sums over the same levels, in r²SCAN without spin, by our plane-wave PAW DFT code, each broadened by exp(−x²/s²) with s = 0.15 eV, and counting both spins.", "known_error": "It wasn't checked against measurements. A measured Sommerfeld coefficient is larger than the bare one, by the electrons' coupling to vibrations and spins.", "at_the_fermi_level_per_ev_and_atom": 0.93}, "run_times": ["r²SCAN ground state and Kubo–Greenwood sums in our DFT code (100 atoms): 298 s on 16 vCPUs (AMD EPYC)."]}